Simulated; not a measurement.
{"formula": "NaAs2S3", "space_group": "Cm", "property": "effective masses", "method": {"name": "r²SCAN+rVV10 without spin–orbit coupling or phonons, as the bare bands' conductivity masses, averaged over each edge's carriers at 300 K", "program": "The DFT code and BoltzTraP2 26.3.1", "known_error": "In our tests against HSE06 with spin–orbit coupling, r²SCAN's mean masses were 8% off for the electrons of 12 semiconductors and 13% off for the holes of nine, which were mostly too light."}, "notes": ["The layers lie in the ab plane.", "A carrier's mass is the harmonic mean over directions.", "The distance to the next band is the least at one k-point, among the states within 0.1 eV of the edge.", "Coordinates of k are in the reciprocal axes of the conventional cell.", "The remaining notes are on the crystal's structure and ground state.", "The gap in r²SCAN+rVV10 is typically 20 to 30% too narrow, by our tests."], "caution": "The crystal's structure or ground state is in some doubt; see the notes after the results.", "values": {"electron_mass_mₑ": 0.86, "electron_masses_by_direction_mₑ": {"normal to the ab plane": 0.32, "along a": 4.7, "along b": 5.4}, "electron_mass_within_layers_mₑ": 5.0, "electron_density_of_states_mass_mₑ": 2.7, "effective_density_of_conduction_states_at_300_K_per_cm3": 1.1e+20, "conduction_bottom_at": "zone-boundary point k = (0.5, 0.5, 0)", "distance_to_the_next_conduction_band_eV": 0.38, "hole_mass_mₑ": 1.6, "hole_masses_by_direction_mₑ": {"at 11° from [10−1]": 0.99, "at 14° from [101]": 2.0, "along b": 3.0}, "hole_mass_within_layers_mₑ": 2.0, "hole_density_of_states_mass_mₑ": 2.7, "effective_density_of_valence_states_at_300_K_per_cm3": 1.1e+20, "valence_top_at": "near k = (0.21, 0.04, −0.14)", "distance_to_the_next_valence_band_eV": 0.61}, "structure": {"cell": {"a": 6.997, "b": 12.386, "c": 7.333, "beta": 91.74}, "sites": [["Na", "4b", 0, 0.157, 0], ["As", "2a", 0.213, 0, 0.5179], ["As", "2a", 0.5535, 0, 0.9271], ["As", "4b", 0.2041, 0.3994, 0.4231], ["S", "2a", 0.1312, 0, 0.231], ["S", "2a", 0.8271, 0, 0.7789], ["S", "4b", 0.1241, 0.3579, 0.1202], ["S", "4b", 0.4267, 0.1393, 0.5566]], "relaxed_in": "r²SCAN+rVV10", "starting_structure": "a calculated one from the Alexandria database"}, "ground_state": {"method": "r²SCAN+rVV10", "program": "dft", "energy_above_hull_meV_per_atom": 110, "magnetic_order": "none"}, "notes_on_the_results": {"notes": ["The remaining notes are on the crystal's structure and ground state.", "The crystal's relaxation moved far from the starting structure."]}, "run_times": {"this_property": ["r²SCAN+rVV10 single point with band energies, 6 runs (12 atoms, 36 k-points): from 16 s (bands at 55 k-points) to 40 s (bands at 320 k-points) on 16 vCPUs (Intel Xeon), summing to 2.9 min.", "r²SCAN+rVV10 single point with band energies (12 atoms, 36 k-points, bands at 1 k-point): 11 s on 4 vCPUs (Intel Xeon).", "BoltzTraP2, band interpolation and Boltzmann transport (12 atoms, 3 bands, 714 irreducible k-points): 30 s on 4 vCPUs (AMD EPYC).", "Together these used 49 vCPU-minutes."]}}